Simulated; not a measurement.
{"series": "Ar crossing amorphous mononitrides", "what_changes": "the metal", "about": "These values are gathered from the members' own records, and the series may have further members that aren't given here. A pair of members is compared in the methods that have both. The methods disagree on it if two put it in opposite orders, each by more than any stated margin, and it's otherwise too close to tell if one is within that margin. Signs are counted likewise. A percentage is null where the mean size is within the margin. Agreement between methods doesn't show that they're right.", "quantities": [{"quantity": "the solution energy at a cell's lowest site, from the element's gas (or diamond, or α-boron), in eV", "methods_and_checks": ["Plane-wave PAW DFT in VASP 6.6.1, as means over periodic cells of 100 to 120 atoms that learned potentials quenched. The learned potential PET-MAD-S 1.6 mapped the guest's sites and hops. r²SCAN chose among them, and relaxed the lowest site and the highest saddle. PBEsol and RPBE are single points on those structures, scaled to their own volumes of the host, and may themselves prefer others. No value includes vibrations, and the search can miss a lower site or chain. Between the cells of one glass, the activation energy of diffusion has a standard deviation of about 15%. The solution energy's is 0.06 eV for H in alloys and 0.2 eV in nitrides and carbides (of a typical 0.4 eV), 0.2 to 0.3 eV for N, O and F (about 10%), 0.3 to 0.4 eV for B, C and Cl (35 to 50%), and 0.2, 0.45 and 0.7 eV for He, S and Ar (about 20%). Br's is 0.7 eV, as large as its typical value. A smaller difference between two hosts may be chance. This sort of case hasn't been checked against measurements. For H in metallic glasses, the same calculation mostly gave barriers that were too high, by 30 to 80%, and too low a D."], "members": [{"member": "amorphous TiN", "note": "The mean activation energies are over only 1 of the 2 cells. Its record lists doubts.", "r²SCAN": 2.44, "PBEsol": 2.24, "RPBE": 3.02}, {"member": "amorphous MoN", "note": "The mean activation energies are over only 1 of the 3 cells. Its record lists doubts.", "r²SCAN": 3.49, "PBEsol": 3.4, "RPBE": 3.89}, {"member": "amorphous TaN", "note": "The mean activation energies are over only 1 of the 3 cells. Its record lists doubts.", "r²SCAN": 3.49, "PBEsol": 3.33, "RPBE": 4.03}, {"member": "amorphous WN", "note": "The mean activation energies are over only 1 of the 3 cells. Its record lists doubts.", "PBEsol": 3.53, "RPBE": 4.14}]}, {"quantity": "the activation energy of permeation: the highest saddle on the lowest endless chain, from the element's gas (or diamond, or α-boron), in eV", "methods_and_checks": ["Plane-wave PAW DFT in VASP 6.6.1, as means over periodic cells of 100 to 120 atoms that learned potentials quenched. The learned potential PET-MAD-S 1.6 mapped the guest's sites and hops. r²SCAN chose among them, and relaxed the lowest site and the highest saddle. PBEsol and RPBE are single points on those structures, scaled to their own volumes of the host, and may themselves prefer others. No value includes vibrations, and the search can miss a lower site or chain. Between the cells of one glass, the activation energy of diffusion has a standard deviation of about 15%. The solution energy's is 0.06 eV for H in alloys and 0.2 eV in nitrides and carbides (of a typical 0.4 eV), 0.2 to 0.3 eV for N, O and F (about 10%), 0.3 to 0.4 eV for B, C and Cl (35 to 50%), and 0.2, 0.45 and 0.7 eV for He, S and Ar (about 20%). Br's is 0.7 eV, as large as its typical value. A smaller difference between two hosts may be chance. This sort of case hasn't been checked against measurements. For H in metallic glasses, the same calculation mostly gave barriers that were too high, by 30 to 80%, and too low a D."], "members": [{"member": "amorphous TiN", "note": "The mean activation energies are over only 1 of the 2 cells. Its record lists doubts.", "r²SCAN": 7.55, "PBEsol": 7.06, "RPBE": 7.67}, {"member": "amorphous MoN", "note": "The mean activation energies are over only 1 of the 3 cells. Its record lists doubts.", "r²SCAN": 7.82, "PBEsol": 7.47, "RPBE": 7.89}, {"member": "amorphous TaN", "note": "The mean activation energies are over only 1 of the 3 cells. Its record lists doubts.", "r²SCAN": 8.68, "PBEsol": 8.28, "RPBE": 8.86}, {"member": "amorphous WN", "note": "The mean activation energies are over only 1 of the 3 cells. Its record lists doubts.", "r²SCAN": 9.52, "PBEsol": 8.98, "RPBE": 9.58}], "agreement": {"margin": 0.05, "all methods": {"on_each_member's_sign": {"agree": 4, "disagree": 0}, "on_each_pair's_order": {"agree": 6, "disagree": 0}}, "PBEsol against r²SCAN": {"on_each_member's_sign": {"agree": 4, "disagree": 0}, "on_each_pair's_order": {"agree": 6, "disagree": 0}, "mean_difference": -0.445, "mean_absolute_difference_as_percent_of_the_mean_size": 5.3, "mean_absolute_difference_in_changes_between_members_as_percent_of_their_mean_size": 9.7}, "RPBE against r²SCAN": {"on_each_member's_sign": {"agree": 4, "disagree": 0}, "on_each_pair's_order": {"agree": 6, "disagree": 0}, "mean_difference": 0.107, "mean_absolute_difference_as_percent_of_the_mean_size": 1.3, "mean_absolute_difference_in_changes_between_members_as_percent_of_their_mean_size": 6.1}}}, {"quantity": "the activation energy of diffusion: the highest saddle on the lowest endless chain, over the lowest site, in eV", "methods_and_checks": ["Plane-wave PAW DFT in VASP 6.6.1, as means over periodic cells of 100 to 120 atoms that learned potentials quenched. The learned potential PET-MAD-S 1.6 mapped the guest's sites and hops. r²SCAN chose among them, and relaxed the lowest site and the highest saddle. PBEsol and RPBE are single points on those structures, scaled to their own volumes of the host, and may themselves prefer others. No value includes vibrations, and the search can miss a lower site or chain. Between the cells of one glass, the activation energy of diffusion has a standard deviation of about 15%. The solution energy's is 0.06 eV for H in alloys and 0.2 eV in nitrides and carbides (of a typical 0.4 eV), 0.2 to 0.3 eV for N, O and F (about 10%), 0.3 to 0.4 eV for B, C and Cl (35 to 50%), and 0.2, 0.45 and 0.7 eV for He, S and Ar (about 20%). Br's is 0.7 eV, as large as its typical value. A smaller difference between two hosts may be chance. This sort of case hasn't been checked against measurements. For H in metallic glasses, the same calculation mostly gave barriers that were too high, by 30 to 80%, and too low a D."], "members": [{"member": "amorphous TiN", "note": "The mean activation energies are over only 1 of the 2 cells. Its record lists doubts.", "r²SCAN": 5.33, "PBEsol": 5.07, "RPBE": 4.91}, {"member": "amorphous MoN", "note": "The mean activation energies are over only 1 of the 3 cells. Its record lists doubts.", "r²SCAN": 5.06, "PBEsol": 4.87, "RPBE": 4.66}, {"member": "amorphous TaN", "note": "The mean activation energies are over only 1 of the 3 cells. Its record lists doubts.", "r²SCAN": 5.34, "PBEsol": 5.26, "RPBE": 5.04}, {"member": "amorphous WN", "note": "The mean activation energies are over only 1 of the 3 cells. Its record lists doubts.", "r²SCAN": 4.87, "PBEsol": 4.68, "RPBE": 4.45}], "agreement": {"margin": 0.05, "all methods": {"on_each_member's_sign": {"agree": 4, "disagree": 0}, "on_each_pair's_order": {"agree": 5, "disagree": 0, "too_close_to_tell": 1}}, "PBEsol against r²SCAN": {"on_each_member's_sign": {"agree": 4, "disagree": 0}, "on_each_pair's_order": {"agree": 5, "disagree": 0, "too_close_to_tell": 1}, "mean_difference": -0.18, "mean_absolute_difference_as_percent_of_the_mean_size": 3.5, "mean_absolute_difference_in_changes_between_members_as_percent_of_their_mean_size": 32.1}, "RPBE against r²SCAN": {"on_each_member's_sign": {"agree": 4, "disagree": 0}, "on_each_pair's_order": {"agree": 5, "disagree": 0, "too_close_to_tell": 1}, "mean_difference": -0.385, "mean_absolute_difference_as_percent_of_the_mean_size": 7.5, "mean_absolute_difference_in_changes_between_members_as_percent_of_their_mean_size": 22.6}}}]}